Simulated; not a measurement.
{"formula": "YHfAu4", "space_group": "P4/mmm", "property": "electric field gradients and quadrupole couplings", "method": {"name": "r²SCAN", "program": "dft", "known_error": "These runs use's own PAW data, which differ from the ground state's."}, "notes": ["The gradients are for atoms at rest. Vzz is the tensor's principal value of largest size. A coupling is the size of eQVzz/h, for the isotope's tabulated quadrupole moment Q (Stone, IAEA, INDC(NDS)-0833, 2021). A site's number counts its element's sites in the structure's order.", "Spin–orbit coupling is left out, which can move the gradients at and beside Hf and Au. In our tests it moved some heavy elements' by next to nothing, and Bi's in Bi₂Se₃ by over half."], "caution": "Some of these results are doubtful; see the notes after them.", "values": {"sites": {"Y": {"Vzz_1e21_V_per_m2": -1.21, "asymmetry": 0.0}, "Hf": {"Vzz_1e21_V_per_m2": -8.98, "asymmetry": 0.0, "isotope": "177Hf", "quadrupole_coupling_size_MHz": 732, "highest_NQR_line_MHz": 157}, "Au1": {"Vzz_1e21_V_per_m2": -7.79, "asymmetry": 0.0, "Vzz_axis": "along c (along its bonds to Au and Y)", "isotope": "197Au", "quadrupole_coupling_size_MHz": 103, "highest_NQR_line_MHz": 51.5}, "Au2": {"Vzz_1e21_V_per_m2": -12.1, "asymmetry": 0.0, "Vzz_axis": "along c (along its bonds to Au and Hf)", "isotope": "197Au", "quadrupole_coupling_size_MHz": 160, "highest_NQR_line_MHz": 79.8}}}, "structure": {"cell": {"a": 3.623, "c": 8.908}, "sites": [["Y", "1a", 0, 0, 0], ["Hf", "1d", 0.5, 0.5, 0.5], ["Au", "2g", 0, 0, 0.341], ["Au", "2h", 0.5, 0.5, 0.1762]], "relaxed_in": "r²SCAN", "starting_structure": "a calculated one from the Open Quantum Materials Database"}, "ground_state": {"method": "r²SCAN", "program": "dft", "energy_above_hull_meV_per_atom": 3, "magnetic_order": "none"}, "notes_on_the_results": {"notes": ["By Löwdin's projections in the DFT code, Au1's d orbitals hold 9.57 electrons, and dxy + dx²−y² − (dxz + dyz)/2 − dz² is +0.01, with z along the axis of Vzz; Au2's d orbitals hold 9.60 electrons, and dxy + dx²−y² − (dxz + dyz)/2 − dz² is +0.05, with z along the axis of Vzz. These counts move charge from anions to cations, so they compare only between sites with like neighbours, and to about 0.03 electron. A positive imbalance makes Vzz more positive, but uneven p orbitals, which aren't counted, often outweigh it.", "The gradient at Au1 and Au2 is less sure than the known error says. Those of linear gold(I) were 11 to 38% too small, and those of square-planar gold(III) up to 1.9 mm/s off, most of all where the measured one is near zero.", "At Y and Hf, a coarser mesh of k-points may change the gradient by up to a quarter, or by 0.04 × 10²¹ V/m² where it is small."]}, "run_times": {"this_property": ["r²SCAN single point with electric field gradients (6 atoms, 3,380 k-points): 62 s on 4 vCPUs (Intel Xeon).", "r²SCAN single point with electric field gradients on a coarser k-mesh as a check (6 atoms, 1,620 k-points): 58 s on 4 vCPUs (Intel Xeon).", "r²SCAN single point (6 atoms, 768 k-points): 21 s on 4 vCPUs (AMD EPYC).", "Together these used 9.4 vCPU-minutes."]}}